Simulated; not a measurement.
{"formula": "Ba2PuTaO6", "space_group": "C2/m", "property": "relaxed structure and formation energy", "method": {"name": "r²SCAN", "program": "dft", "known_error": "On compounds of Pa to Cm in our tests, with or without rVV10, it missed over 50 measured formation enthalpies by 0.07 to 0.08 eV per atom and 147 volumes by 2.2% on average."}, "notes": ["A learned potential took the relaxation's first steps, and DFT finished it. No distortion of lower symmetry was looked for, except any that an order of spins or orbitals brings, so the crystal may be unstable against one.", "The values with spin–orbit coupling rest on a further run, with no atom moved and the spins started along c. All the others leave it out. With Pa to Cm we haven't tested the coupling's effect on the formation energy against measurement, and it can differ much between functionals and between programs.", "The hull is built from a list of measured and predicted phases of these elements, in the same method. Most of those were relaxed by a learned potential and then loosely by DFT, which in a few left the potential's cell as it was.", "In our tests the cohesive energies of 22 transition metals missed by 0.4 eV per atom on average, and a compound carries its elements' errors in proportion.", "In our tests the cohesive energies of Th to Cm missed by up to 1 eV per atom.", "The density takes Pu's mass number as 244.", "A label such as O1 counts that element's sites, in the structure's order.", "The formation energy is relative to bcc Ba, distorted δ-Pu (not its usual form, antiferromagnetic in r²SCAN, unlike the real metal), bcc Ta and O₂ molecules.", "A partly filled 5f shell has several states in r²SCAN, and a calculation can end in one that is up to 0.1 eV per atom above the lowest, with another gap and another ranking of the magnetic orders.", "The moments on plutonium are the spins alone, without the orbital moment, which opposes the spin and is usually as large or larger. The real moments on plutonium, and their order, may be quite different, or they may vanish. With five 5f electrons plutonium's real moment is about 1 μB at most, and with six it is zero, so a larger spin here doesn't mean a larger real moment.", "Plutonium has no stable isotope, so this crystal is radioactive.", "Its gap is called direct or indirect in the zone of the magnetic cell, which is twice as large as the crystal's primitive cell and folds its bands. r²SCAN puts the filled 5f levels of plutonium too high and the empty ones too low, so the real gap may be much wider than r²SCAN's, as it was by 1.5 to 2 eV in our tests of three dioxides.", "With spin–orbit coupling a gap in r²SCAN is usually too narrow, so it needn't be nearer the real one than the gap without.", "r²SCAN can choose the wrong magnetic order, or give one to a crystal that really has none."], "values": {"formation_energy_eV_per_atom": -3.324, "energy_above_hull_meV_per_atom": 0, "cohesive_energy_eV_per_atom": 6.56, "band_gap_eV": 1.18, "gap_is_direct": false, "least_direct_gap_eV": 1.2, "density_g_per_cm3": 8.4, "volume_Å3_per_atom": 15.72, "magnetic_order": "antiferromagnetic", "kind_of_order_is_decided_in_this_method": true, "net_moment_μB_per_formula_unit": 0.0, "formation_energy_with_spin_orbit_eV_per_atom": -3.315, "band_gap_with_spin_orbit_eV": 0.74, "dimensions_of_bonding": 3, "is_polar": false, "nearest_neighbours_Å": {"Ta–O": 2.0, "Pu–O": 2.32, "Ba–O": 2.73}, "neighbours": {"Ba": "11 O at 2.73 to 3.28 Å [1 more O at 3.40 Å]", "Pu": "6 O (2 at 2.32 and 4 at 2.33 Å) [PuO₆ octahedron]", "Ta": "6 O at 2.00 Å [TaO₆ octahedron]", "O1": "1 Ta at 2.00 Å, 1 Pu at 2.32 Å and 3 Ba (1 at 2.73 and 2 at 3.05 Å)", "O2": "1 Ta at 2.00 Å, 1 Pu at 2.33 Å and 4 Ba (2 at 2.81 to 2.85 and 2 at 3.20 to 3.28 Å)"}, "shortest_distances_of_other_pairs_Å": {"Ba–Ta": 3.69, "Ba–Pu": 3.7}, "lowest_mixture_of_other_formulas": [{"formula": "Ba4Ta2O9", "space_group": "P6_3/m", "share_of_atoms": 0.75, "formation_energy_eV_per_atom": -3.232, "structure_is_from": "the Materials Project"}, {"formula": "Pu2O3", "space_group": "Ia-3", "share_of_atoms": 0.25, "formation_energy_eV_per_atom": -3.435, "structure_is_from": "the Materials Project"}], "energy_above_that_mixture_meV_per_atom": -41}, "structure": {"cell": {"a": 10.438, "b": 6.041, "c": 6.115, "beta": 125.36}, "sites": [["Ba", "4i", 0.2482, 0, 0.7446], ["Pu", "2a", 0, 0, 0], ["Ta", "2d", 0, 0.5, 0.5], ["O", "4i", 0.2691, 0, 0.2105], ["O", "8j", 0.0319, 0.2665, 0.3036]], "relaxed_in": "r²SCAN", "before_relaxation": {"source": "a calculated one from the Open Quantum Materials Database", "space_group": "C2/m", "cell": {"a": 10.482, "b": 6.052, "c": 6.136, "beta": 125.35}, "sites": [["Ba", "4i", 0.2484, 0, 0.7435], ["Pu", "2a", 0, 0, 0], ["Ta", "2d", 0, 0.5, 0.5], ["O", "4i", 0.2702, 0, 0.2036], ["O", "8j", 0.036, 0.2666, 0.308]]}}, "notes_on_the_results": {"notes": ["Through its 11 O, Ba shares faces with 4 Ba, 3 Pu and 3 Ta, edges with 2 Ba, 1 Pu and 1 Ta, and corners with 10 Ba. Through its 6 O, Pu shares faces with 6 Ba, edges with 2 Ba, and corners with 6 Ta. Through its 6 O, Ta shares faces with 6 Ba, edges with 2 Ba, and corners with 6 Pu.", "Another structure of this formula, one from the Materials Project in space group Fm-3m, lies 11 meV per atom above the crystal.", "The relaxed crystal is itself among the listed phases, one built by analogy with a form of Ba₂CeTaO₆.", "In its magnetic order, a distortion strains the crystal by up to 0.4%, which is averaged out in the structure that is given. Before that averaging, Pu has 6 O (2 at 2.31, 2 at 2.32 and 2 at 2.35 Å)."]}, "run_times": {"relaxation_and_ground_state": ["The learned potential PET-OMat, first guess at the structure, which DFT may not use (10 atoms): 10 s on 4 vCPUs (AMD EPYC).", "r²SCAN single point, 3 runs (10 atoms, spin-polarised): from 22 s (4×4×4 k-mesh) to 55 s (5×5×5 k-mesh, light settings) on 4 vCPUs, summing to 1.7 min.", "r²SCAN single point, 11 runs (spin-polarised): from 17 s (10 atoms, 200 k-points, light settings) to 2.7 min (40 atoms, 50 k-points, light settings) on 16 vCPUs (Intel Xeon), summing to 12 min.", "r²SCAN relaxation, 2 runs (spin-polarised): 1.7 min (10 atoms, 5×5×5 k-mesh, 8 steps) and 2.9 min (20 atoms, 32 k-points, 6 steps) on 16 vCPUs (Intel Xeon).", "r²SCAN single point with band energies, 3 runs (20 atoms, spin-polarised): from 48 s (24 k-points, bands at 12 k-points) to 2.2 min (108 k-points, bands at 145 k-points) on 16 vCPUs (Intel Xeon), summing to 4.6 min.", "r²SCAN+SOC single point with band energies, 2 runs (20 atoms, 24 k-points): 4.1 min (bands at 12 k-points) and 23 min (with a search for the band edges over many further k-points) on 16 vCPUs (Intel Xeon).", "Together these used 13 vCPU-hours."]}}